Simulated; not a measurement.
{"formula": "SrAg2SnSe2S2", "space_group": "C2", "property": "refractive index and optical absorption", "method": {"name": "r²SCAN+rVV10 by independent particles, moved to HSE06's gap, without excitons, local fields, phonons or spin–orbit coupling", "program": "dft", "known_error": "In our tests on 54 crystals with direct gaps over 1.2 eV, it missed the refractive index measured below the gap by 3% on average, while Abbe numbers were about a quarter too high, and absorption near the edge was often only half the measured."}, "notes": ["The onsets share the error of HSE06's gap. In our tests on 80 compounds of Cu or Ag, HSE06 missed the measured gap by 0.35 eV on average, and was usually too narrow.", "Coordinates of k are in the reciprocal axes of the conventional cell.", "The remaining notes are on the crystal's structure and ground state.", "r²SCAN+rVV10 puts Cu's and Ag's filled d levels too high, so such a compound's gap is typically 0.6 to 1.1 eV too narrow, and can close."], "caution": "Some of these results are doubtful; see the notes after them.", "structure": {"cell": {"a": 9.936, "b": 7.89, "c": 7.034, "beta": 133.7}, "sites": [["Ag", "2a", 0, 0, 0], ["Ag", "2a", 0, 0.3732, 0], ["Sr", "2b", 0, 0.707, 0.5], ["Sn", "2b", 0, 0.2144, 0.5], ["Se", "4c", 0.2065, 0.0315, 0.908], ["S", "4c", 0.1932, 0.3876, 0.4884]], "relaxed_in": "r²SCAN+rVV10", "starting_structure": "a calculated one from the Open Quantum Materials Database"}, "values": {"refractive_index_at_long_wavelengths": 2.61, "electronic_permittivity": 6.83, "refractive_index_at_589_nm": 2.93, "refractive_index_at_589_nm_by_polarisation": {"along b": 2.68, "at 10° from a": 2.99, "at 33° from c": 3.09}, "birefringence_at_long_wavelengths": 0.238, "birefringence_at_589_nm": 0.408, "abbe_number": null, "onset_of_direct_absorption_at_1_per_μm_eV": 2.1, "onset_above_band_gap_eV": 1.24, "onset_of_direct_absorption_at_10_per_μm_eV": 2.71, "direct_absorption_at_589_nm_per_μm": 1.0, "efficiency_of_an_ideal_solar_cell_0.5_μm_thick_by_direct_absorption_percent": 7.8}, "ground_state": {"method": "r²SCAN+rVV10", "program": "dft", "energy_above_hull_meV_per_atom": 27, "magnetic_order": "none"}, "notes_on_the_results": {"notes": ["Every transition is moved up by 0.60 eV, which makes the least direct gap 1.45 eV, as in HSE06. The band gap in HSE06 is 0.86 eV, and without phonons nothing is absorbed between the two.", "The transition across r²SCAN+rVV10's least direct gap, at the zone-boundary point k = (0, 1, 0), is weak: its Kane energy 2|p|²/m is 0.04 eV, as a mean over polarisations. The first transition at that point whose mean Kane energy is 1 eV or more lies 1.43 eV higher.", "Direct absorption that is under 1 per μm, but can still matter in a thick piece, begins at the least direct gap of 1.45 eV.", "Some polarisation reaches 1 per μm at 1.95 eV, and at 2.38 eV all of them do, a spread of 0.43 eV. The first polarisation lies at 6° from c and the last along b, 90° apart.", "Up to 8 eV, the mean ε₂, smoothed by 0.1 eV, has peaks of 7.4 at 3.6 eV, 6.6 at 4.0 eV, 7.5 at 4.9 eV and 8.4 at 6.1 eV.", "Light of 589 nm lies above the direct gap, so the index there is the real part of a complex one, which we haven't tested and which can change fast with the wavelength. The mean index rises by 0.3054 from 656 to 486 nm, for an Abbe number of 6.3, which doesn't count, since the crystal absorbs at or near those wavelengths.", "Sunlight (AM1.5G) offers 52.1 mA/cm² above the band gap of 0.86 eV, of which a film 500 nm thick on a mirror, with no reflection at its front, absorbs 15.6 by direct transitions. With only the radiative loss of a perfect absorber with that gap, a film's efficiency would be 7.8%. With so indirect a gap a real film also absorbs with a phonon's help, as silicon does, and could be far more efficient."]}, "run_times": {"this_property": ["HSE06 single point with band energies (8 atoms, 100 k-points, bands at 2 k-points): 24 s on 16 vCPUs (AMD EPYC).", "HSE06 single point (8 atoms, 100 k-points): 19 s on 16 vCPUs (AMD EPYC).", "r²SCAN+rVV10 single point with independent-particle optics (8 atoms, 180 k-points, 95 bands, k·p interpolation between the k-points): 90 s on 4 vCPUs (AMD EPYC).", "r²SCAN+rVV10 single point with independent-particle optics (8 atoms, 180 k-points, 1 k-point for the optics, 18 empty bands): 49 s on 4 vCPUs (AMD EPYC).", "Together these used 21 vCPU-minutes."]}}